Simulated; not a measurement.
{"series": "Core levels after adsorption of the compounds MCl4 on AlN(10-10), with one OH on each top Al and one H on each top N", "what_changes": "the central atom M", "about": "These values are gathered from the members' own records, and the series may have further members that aren't given here. A pair of members is compared in the methods that have both. The methods disagree on it if two put it in opposite orders, each by more than any stated margin, and it's otherwise too close to tell if one is within that margin. Signs are counted likewise. A percentage is null where the mean size is within the margin. Agreement between methods doesn't show that they're right.", "quantities": [{"quantity": "shift of the named atom's line from the free molecule's, in eV", "methods_and_checks": ["Plane-wave PAW DFT in VASP 6.6.1, as the difference of total energies with and without a core hole, corrected on a surface for the hole's periodic images. Each functional takes the same structure, which r²SCAN+rVV10 in our DFT code relaxed, mostly from a learned potential's proposal. Each element's binding energies are tied to one measured line, so the functionals' agreement on their size shows little, and it's their changes between members that test them. The runs have a frozen core, and on our test molecules r²SCAN's 2p shifts of Al, Si, P and S were on average 6 to 7% larger than all-electron PySCF's, by up to 0.6 eV, and some metals' were off by as large a share or more. A small shift whose initial- and final-state parts nearly cancel can be off by a larger one. A member with unlike atoms of an element gives the sort that its note names. Unless the quantity names an element, that atom can be of another element from one member to the next, as the one that binds comes first. Outside metals each face has its own zero, its vacuum level, so a change of binding energy between faces includes that of their potentials, and spectra wouldn't show it as it stands. Members can differ in their site and coverage, and their own records have the known errors."], "members": [{"member": "SiCl4", "note": "2p3/2 of Si in SiCl4, bonded to 4 Cl, and to 2 O of the surface; counted from free SiCl4's Si bonded to 4 Cl; its sort is unchecked against measurements", "r²SCAN": -2.15, "HSE06": -2.13, "PBEsol": -2.22}, {"member": "TiCl4", "note": "2p3/2 of Ti in TiCl4, bonded to 4 Cl, and to 2 O of the surface; counted from free TiCl4's Ti bonded to 4 Cl; its own record has a doubt; its sort is unchecked against measurements. Its energy was slow to settle, probably as electrons drifted into a level that the hole pulls down, so every functional's value may include some or all of that transfer.", "r²SCAN": -1.84, "HSE06": -1.74, "PBEsol": -1.94}, {"member": "ZrCl4", "note": "3d5/2 of Zr in ZrCl4, bonded to 4 Cl, and to 2 O of the surface; counted from free ZrCl4's Zr bonded to 4 Cl; its sort is unchecked against measurements", "r²SCAN": -2.17, "HSE06": -2.15, "PBEsol": -2.26}, {"member": "HfCl4", "note": "4f7/2 of Hf in HfCl4, bonded to 4 Cl, and to 2 O of the surface; counted from free HfCl4's Hf bonded to 4 Cl; its sort is unchecked against measurements", "r²SCAN": -2.32, "HSE06": -2.31, "PBEsol": -2.41}], "agreement": {"margin": 0.1, "all methods": {"on_each_member's_sign": {"agree": 4, "disagree": 0}, "on_each_pair's_order": {"agree": 5, "disagree": 0, "too_close_to_tell": 1}}, "HSE06 against r²SCAN": {"on_each_member's_sign": {"agree": 4, "disagree": 0}, "on_each_pair's_order": {"agree": 5, "disagree": 0, "too_close_to_tell": 1}, "mean_difference": 0.0375, "mean_absolute_difference_as_percent_of_the_mean_size": 1.8, "mean_absolute_difference_in_changes_between_members_as_percent_of_their_mean_size": 18.5}, "PBEsol against r²SCAN": {"on_each_member's_sign": {"agree": 4, "disagree": 0}, "on_each_pair's_order": {"agree": 5, "disagree": 0, "too_close_to_tell": 1}, "mean_difference": -0.0875, "mean_absolute_difference_as_percent_of_the_mean_size": 4.1, "mean_absolute_difference_in_changes_between_members_as_percent_of_their_mean_size": 6.2}}}, {"quantity": "Cl 2p3/2 binding energy from the clean face's vacuum level, in eV", "methods_and_checks": ["Plane-wave PAW DFT in VASP 6.6.1, as the difference of total energies with and without a core hole, corrected on a surface for the hole's periodic images. Each functional takes the same structure, which r²SCAN+rVV10 in our DFT code relaxed, mostly from a learned potential's proposal. Each element's binding energies are tied to one measured line, so the functionals' agreement on their size shows little, and it's their changes between members that test them. The runs have a frozen core, and on our test molecules r²SCAN's 2p shifts of Al, Si, P and S were on average 6 to 7% larger than all-electron PySCF's, by up to 0.6 eV, and some metals' were off by as large a share or more. A small shift whose initial- and final-state parts nearly cancel can be off by a larger one. A member with unlike atoms of an element gives the sort that its note names. Unless the quantity names an element, that atom can be of another element from one member to the next, as the one that binds comes first. Outside metals each face has its own zero, its vacuum level, so a change of binding energy between faces includes that of their potentials, and spectra wouldn't show it as it stands. Members can differ in their site and coverage, and their own records have the known errors."], "members": [{"member": "SiCl4", "note": "2p3/2 of Cl in SiCl4, bonded to Si; its sort is unchecked against measurements", "r²SCAN": 203.16, "HSE06": 203.15, "PBEsol": 203.17}, {"member": "TiCl4", "note": "2p3/2 of Cl in TiCl4, bonded to Ti; its sort is unchecked against measurements", "r²SCAN": 203.01, "HSE06": 203.04, "PBEsol": 203.0}, {"member": "ZrCl4", "note": "2p3/2 of Cl in ZrCl4, bonded to Zr; its sort is unchecked against measurements", "r²SCAN": 203.19, "HSE06": 203.2, "PBEsol": 203.19}, {"member": "HfCl4", "note": "2p3/2 of Cl in HfCl4, bonded to Hf; its sort is unchecked against measurements", "r²SCAN": 203.18, "HSE06": 203.19, "PBEsol": 203.19}], "agreement": {"margin": 0.1, "all methods": {"on_each_member's_sign": {"agree": 4, "disagree": 0}, "on_each_pair's_order": {"agree": 3, "disagree": 0, "too_close_to_tell": 3}}, "HSE06 against r²SCAN": {"on_each_member's_sign": {"agree": 4, "disagree": 0}, "on_each_pair's_order": {"agree": 3, "disagree": 0, "too_close_to_tell": 3}, "mean_difference": 0.01, "mean_absolute_difference_as_percent_of_the_mean_size": 0.0, "mean_absolute_difference_in_changes_between_members_as_percent_of_their_mean_size": null}, "PBEsol against r²SCAN": {"on_each_member's_sign": {"agree": 4, "disagree": 0}, "on_each_pair's_order": {"agree": 3, "disagree": 0, "too_close_to_tell": 3}, "mean_difference": 0.0025, "mean_absolute_difference_as_percent_of_the_mean_size": 0.0, "mean_absolute_difference_in_changes_between_members_as_percent_of_their_mean_size": null}}}]}